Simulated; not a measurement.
{"formula": "Ti5AuZn4", "space_group": "Pmmm", "property": "altermagnetism and spin splitting", "method": {"name": "r²SCAN", "program": "dft", "known_error": "Its classing of a given order agreed with a second analysis for all 137 antiferromagnets in our tests, so it is as sure as the calculated order and structure."}, "notes": ["These values belong to the calculated collinear order, which may well not be the real one, and another order would have others.", "In the calculated order, spins are parallel out to 2.96 Å, and opposed in all of the Ti1–Ti1 pairs at 3.89 Å and in all of the Ti2–Ti2 pairs at 3.89 Å. An element's sites are numbered as they come in the structure. The real crystal's pattern can be another.", "The values leave out spin–orbit coupling.", "The remaining notes are on the crystal's structure and ground state.", "r²SCAN can give a metal moments that are too large, or that the real one lacks, and can choose the wrong order."], "caution": "The crystal's structure or ground state is in some doubt; see the notes after the results.", "structure": {"cell": {"a": 2.848, "b": 3.89, "c": 14.164}, "sites": [["Ti", "1a", 0, 0, 0], ["Ti", "2q", 0, 0, 0.199], ["Ti", "2q", 0, 0, 0.3957], ["Au", "1h", 0.5, 0.5, 0.5], ["Zn", "2t", 0.5, 0.5, 0.0982], ["Zn", "2t", 0.5, 0.5, 0.2964]], "relaxed_in": "r²SCAN", "starting_structure": "a calculated one from the Alexandria database"}, "values": {"is_altermagnet": false, "largest_spin_moment_within_a_sphere_μB": 0.78}, "ground_state": {"method": "r²SCAN", "program": "dft", "energy_above_hull_meV_per_atom": 30, "magnetic_order": "antiferromagnetic", "kind_of_order_is_decided_in_this_method": false}, "notes_on_the_results": {"notes": ["It isn't an altermagnet, since a translation takes one spin's atoms to the other's, which makes the two spins' bands the same at every k-point. None of the orders that were searched is one.", "The remaining notes are on the crystal's structure and ground state.", "The crystal's relaxation began in space group P4/mmm with 10 atoms in the primitive cell, and didn't keep that symmetry.", "The magnetic order is undecided, since the orders that were compared may have ended in different structures or states."]}}